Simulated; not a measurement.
{"formula": "C14H12Br2CoO6", "space_group": "C2/c", "property": "magnetic ground state among collinear orders", "method": {"name": "r²SCAN+rVV10", "program": "dft", "known_error": "On insulators without a U in our tests, it told rightly whether a magnet has a net moment or is an antiferromagnet in 124 of 135, missed measured ordered moments by 0.4 μB on average, and gave an order to 9 of 22 that really have none. Its competing phases and elements may have used any of our builds. Put on one zero, their energies agreed within 0.13 meV per atom in nine of ten, but about one magnetic run in fifty ended in another state."}, "notes": ["The moments are spins alone, and a site's is that within a sphere whose radius is about 0.4 of its atom's shortest bond.", "A label such as O2 counts that element's sites, in the structure's order.", "Without a U, the gap in r²SCAN+rVV10 of a compound with moments on an open d shell can be several times too narrow."], "caution": "Some of these results are doubtful; see the notes after them.", "values": {"magnetic_order": "ferromagnetic", "kind_of_order_is_decided_in_this_method": false, "net_moment_μB_per_formula_unit": 3.0, "magnetisation_T": 0.093, "site_moments_μB": {"Co": 2.57, "O2": 0.04, "O3": 0.04}, "list_of_orders": [{"order": "spins opposed in all of the Co–Co pairs at 4.56 Å, all at 5.79 Å and half at 14.53 Å", "energy_meV_per_magnetic_atom": -0.3}, {"order": "spins opposed in all of the Co–Co pairs at 4.56 Å, half at 5.79 Å and half at 14.53 Å", "energy_meV_per_magnetic_atom": -0.3}, {"order": "spins opposed in all of the Co–Co pairs at 4.56 Å, none at 5.79 Å and half at 14.53 Å", "energy_meV_per_magnetic_atom": -0.2}, {"order": "spins opposed in none of the Co–Co pairs at 4.56 Å, all at 5.79 Å and all at 14.53 Å", "energy_meV_per_magnetic_atom": -0.1}, {"order": "parallel spins", "energy_meV_per_magnetic_atom": 0}]}, "structure": {"cell": {"a": 29.37, "b": 4.564, "c": 11.573, "beta": 104.75}, "sites": [["Co", "4a", 0, 0, 0], ["H", "8f", -0.0018, 0.4193, 0.1522], ["H", "8f", 0.0434, 0.4561, 0.1149], ["H", "8f", 0.0746, 0.2429, 0.775], ["H", "8f", 0.1303, 0.433, 0.1403], ["H", "8f", 0.1395, 0.014, 0.2783], ["H", "8f", 0.1975, 0.3573, 0.0518], ["C", "8f", 0.0664, 0.1299, 0.8511], ["C", "8f", 0.095, 0.254, 0.5093], ["C", "8f", 0.0986, 0.0942, 0.4056], ["C", "8f", 0.1322, 0.4482, 0.5605], ["C", "8f", 0.1373, 0.1406, 0.3562], ["C", "8f", 0.1697, 0.4907, 0.5112], ["C", "8f", 0.1718, 0.3376, 0.4076], ["O", "8f", 0.0248, 0.3027, 0.1425], ["O", "8f", 0.031, 0.2126, 0.883], ["O", "8f", 0.0599, 0.2284, 0.5579], ["Br", "8f", 0.2233, 0.406, 0.3397]], "relaxed_in": "r²SCAN+rVV10", "starting_structure": "a measured one from the Crystallography Open Database"}, "ground_state": {"method": "r²SCAN+rVV10", "program": "dft", "energy_above_hull_meV_per_atom": 250}, "notes_on_the_results": {"notes": ["By their coarse meshes of k-points, the list's energies can be several meV off.", "The lowest orders that were compared lie within 1 meV per magnetic atom of each other, so in this method the crystal would order only below about 10 K, if at all, unless other pairs of spins couple more strongly.", "Its volume ends 5% smaller than in the measured structure from which it began. The calculation leaves out thermal and zero-point expansion.", "The magnetic order is undecided, since the lowest states are too close to rank with confidence. One of them has opposed spins and no net moment, and the values are for another.", "No state is clearly lower than this one, of those found from nine collinear starts. The list's distances and energies, per Co, are from rougher runs with fewer k-points, on the structure relaxed from parallel spins. With the full k-points, and relaxed only where that promised a gain, the best other state lies 0.3 meV per Co lower. That is so slight that parallel spins are shown by convention. The list leaves out further states, from −0.1 up."]}}